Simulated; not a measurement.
{"formula": "Ag5Al7", "space_group": "Pm", "property": "relaxed structure and formation energy", "method": {"name": "r²SCAN", "program": "dft", "known_error": "On alloys and other crystals with few anions or none in our tests, it missed measured formation enthalpies by 0.05 eV per atom and volumes by 1.5% on average. Its competing phases and elements may have used any of our builds. Put on one zero, their energies agreed within 0.13 meV per atom in nine of ten, but about one magnetic run in fifty ended in another state."}, "notes": ["A learned potential took the relaxation's first steps, and DFT finished it. No distortion of lower symmetry was looked for, except any that an order of spins or orbitals brings, so the crystal may be unstable against one.", "The hull is built from a list of measured and predicted phases of these elements, in the same method. Most of those were relaxed by a learned potential and then loosely by DFT, which in a few left the potential's cell as it was.", "In our tests the cohesive energies of 22 transition metals missed by 0.4 eV per atom on average, and a compound carries its elements' errors in proportion.", "The states at the Fermi level are averaged over about 0.1 eV.", "A label such as Ag1 counts that element's sites, in the structure's order.", "The formation energy is relative to fcc Ag and fcc Al."], "structure": {"cell": {"a": 5.663, "b": 3.952, "c": 9.251, "beta": 107.82}, "sites": [["Ag", "1a", 0, 0, 0], ["Ag", "1a", 0.1876, 0, 0.3433], ["Ag", "1a", 0.4915, 0, 0.9953], ["Ag", "1b", -0.0017, 0.5, 0.5174], ["Ag", "1b", 0.8278, 0.5, 0.1783], ["Al", "1a", 0.3391, 0, 0.673], ["Al", "1a", 0.6728, 0, 0.3361], ["Al", "1a", 0.8284, 0, 0.6744], ["Al", "1b", 0.1644, 0.5, 0.8384], ["Al", "1b", 0.3277, 0.5, 0.1691], ["Al", "1b", 0.5036, 0.5, 0.5087], ["Al", "1b", 0.6691, 0.5, 0.8444]], "relaxed_in": "r²SCAN", "before_relaxation": {"source": "a calculated one from the Alexandria database", "space_group": "Pm", "cell": {"a": 5.834, "b": 3.966, "c": 9.222, "beta": 107.52}, "sites": [["Ag", "1a", 0, 0, 0], ["Ag", "1a", 0.1934, 0, 0.3462], ["Ag", "1a", 0.489, 0, 0.9953], ["Ag", "1b", 0.0004, 0.5, 0.5205], ["Ag", "1b", 0.8256, 0.5, 0.1798], ["Al", "1a", 0.3395, 0, 0.6744], ["Al", "1a", 0.6754, 0, 0.3414], ["Al", "1a", 0.8289, 0, 0.6775], ["Al", "1b", 0.1611, 0.5, 0.8369], ["Al", "1b", 0.328, 0.5, 0.1716], ["Al", "1b", 0.51, 0.5, 0.5148], ["Al", "1b", 0.6694, 0.5, 0.8444]]}}, "values": {"formation_energy_eV_per_atom": 0.008, "energy_above_hull_meV_per_atom": 43, "cohesive_energy_eV_per_atom": 3.28, "band_gap_eV": 0.0, "states_at_fermi_level_per_eV_per_atom": 0.3, "unenhanced_sommerfeld_coefficient_mJ_per_K2_per_mol_of_atoms": 0.71, "density_g_per_cm3": 6.14, "volume_Å3_per_atom": 16.42, "magnetic_order": "none", "dimensions_of_bonding": 3, "is_polar": true, "nearest_neighbours_Å": {"Ag–Al": 2.75, "Al–Al": 2.77, "Ag–Ag": 2.8}, "neighbours": {"Ag1": "5 Ag at 2.80 to 3.02 Å and 7 Al (4 at 2.80, 2 at 2.83 and 1 at 2.87 Å) [cuboctahedron]", "Ag2": "7 Al at 2.77 to 2.90 Å and 5 Ag (2 at 2.91, 2 at 2.95 and 1 at 3.02 Å) [cuboctahedron]", "Ag3": "8 Al at 2.78 to 3.00 Å and 4 Ag (1 at 2.80, 1 at 2.87 and 2 at 2.90 Å) [cuboctahedron]", "Ag4": "9 Al at 2.78 to 2.89 Å and 3 Ag (2 at 2.95 and 1 at 2.99 Å) [cuboctahedron]", "Ag5": "5 Al at 2.75 to 2.94 Å and 7 Ag at 2.90 to 2.99 Å [cuboctahedron]", "Al1": "8 Al at 2.77 to 2.90 Å and 4 Ag (2 at 2.83, 1 at 2.84 and 1 at 2.90 Å) [cuboctahedron]", "Al2": "7 Ag at 2.75 to 3.00 Å and 5 Al (2 at 2.87, 2 at 2.88 and 1 at 2.98 Å) [cuboctahedron]", "Al3": "9 Al at 2.77 to 2.98 Å and 3 Ag (2 at 2.79 and 1 at 2.87 Å) [cuboctahedron]", "Al4 and Al7": "5 Ag at 2.78 to 2.94 Å and 7 Al at 2.82 to 2.96 Å [cuboctahedron]", "Al5": "8 Ag at 2.81 to 2.87 Å and 4 Al (2 at 2.87, 1 at 2.91 and 1 at 2.99 Å) [cuboctahedron]", "Al6": "4 Ag (1 at 2.78, 2 at 2.79 and 1 at 2.89 Å) and 8 Al at 2.81 to 2.99 Å [cuboctahedron]"}, "lowest_mixture_of_other_formulas": [{"formula": "AgAl", "space_group": "Pmmn", "share_of_atoms": 0.833, "formation_energy_eV_per_atom": -0.043, "structure_is_from": "Alexandria"}, {"formula": "Al", "share_of_atoms": 0.167}], "energy_above_that_mixture_meV_per_atom": 43}, "notes_on_the_results": {"notes": ["Another structure of this formula, one from Alexandria in space group Amm2, lies 8 meV per atom below the crystal. That structure has a formation energy of 0.000 eV per atom and 16.4 Å³ per atom, and is listed with 12 atoms in its primitive cell. On its own mesh of k-points, that structure's gap is zero in r²SCAN.", "No lower state came from starting with parallel spins."]}, "run_times": {"relaxation_and_ground_state": ["The learned potential PET-MAD, first guess at the structure, which DFT may not use (12 atoms): 13 s on 4 vCPUs (AMD EPYC).", "r²SCAN single point, 2 runs (12 atoms): 13 s (144 k-points, light settings) and 16 s (48 k-points, spin-polarised) on 4 vCPUs (AMD EPYC).", "r²SCAN single point, 3 runs (12 atoms): from 11 s (144 k-points, spin-polarised, light settings) to 23 s (432 k-points) on 16 vCPUs (Intel Xeon), summing to 49 s.", "r²SCAN relaxation, 2 runs (12 atoms): 25 s (192 k-points, 6 steps) and 38 s (432 k-points, 5 steps) on 16 vCPUs (Intel Xeon).", "r²SCAN single point with band energies (12 atoms, 252 k-points, bands at 324 k-points): 33 s on 16 vCPUs (Intel Xeon).", "Together these used 41 vCPU-minutes."]}}